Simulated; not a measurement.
{"formula": "OsBr6F2", "space_group": "P2_1/c", "property": "orbital make-up of the electronic states", "method": {"name": "r²SCAN+rVV10, with Löwdin's projections of the states", "program": "our DFT code", "known_error": "In our tests on 61 crystals, our DFT code and VASP agreed within 0.05 eV on a centre and 1 point on a share nine times in ten, but another choice of orbitals often changes a share by 10 to 60% of itself, and typically moves a centre by 0.1 eV, or by 0.3 for an early metal's d and 0.7 for a metal's p."}, "notes": ["Our DFT code projects the states on free atoms' orbitals, made orthogonal by Löwdin's method, and our own script averages over energy, so counts and shares are approximate.", "A shell's centre is the mean energy of the middle 80% of its filled states, over all its element's atoms, and its marks are the means around their 10% and 90% points. Its count includes its share of the bonds, so a formally empty shell has one too.", "What a shell has below the lowest energy that is counted, as in the 2s bands of N, O and F, is left out, so its count can be short.", "Energies are from the valence-band top, and states are counted down to −12 eV. A shell may have gaps between its marks, so its centre is a mean and needn't be a level. Weight in a distant band can pull a mark far out, and the centre too.", "The shares of the highest filled and the lowest empty state are means over any states that are degenerate with them. Those within 0.3 eV can differ, since a flatter band nearby can outweigh that state.", "The rest of the states lies in shells that aren't named, such as most elements' outer s, or in no orbital, as between the atoms. Most metals' empty p shells aren't projected on, so their neighbours' counts and shares take in part of that weight.", "These states are calculated without spin–orbit coupling, which would split Br 4p and Os 5d.", "The remaining notes are on the crystal's structure and ground state.", "Without a U, the gap in r²SCAN+rVV10 of a compound with moments on an open d shell can be several times too narrow.", "With spin–orbit coupling a gap in r²SCAN+rVV10 is usually too narrow, so it needn't be nearer the real one than the gap without.", "The magnetic orders were compared without spin–orbit coupling, which is strong on Os, and can change which is lowest.", "r²SCAN+rVV10 can choose the wrong magnetic order, or give one to a crystal that really has none."], "caution": "The crystal's structure or ground state is in some doubt; see the notes after the results.", "values": {"filled_shells": {"Os 5d": {"electrons_per_atom": 5.9, "centre_eV": -3.27, "lower_mark_eV": -6.3, "upper_mark_eV": -0.3}, "Br 4p": {"electrons_per_atom": 5.0, "centre_eV": -2.65, "lower_mark_eV": -5.4, "upper_mark_eV": -0.8}, "F 2p": {"electrons_per_atom": 5.5, "centre_eV": -4.64, "lower_mark_eV": -6.6, "upper_mark_eV": -2.2}}, "shares_within_0.3_eV_of_the_valence_band_top_percent": {"Br 4p": 52, "Os 5d": 43, "F 2p": 4, "the rest": 1}, "shares_within_0.3_eV_of_the_conduction_band_bottom_percent": {"Os 5d": 49, "Br 4p": 33, "F 2p": 15, "the rest": 3}, "shares_of_the_highest_filled_state_percent": {"Os 5d": 48, "Br 4p": 48, "F 2p": 2, "the rest": 2}, "shares_of_the_lowest_empty_state_percent": {"Os 5d": 45, "Br 4p": 37, "F 2p": 16, "the rest": 3}}, "structure": {"cell": {"a": 7.866, "b": 7.144, "c": 8.937, "beta": 107.59}, "sites": [["Os", "2a", 0, 0, 0], ["Br", "4e", 0.159, 0.1953, 0.5353], ["Br", "4e", 0.2671, 0.6925, 0.5029], ["Br", "4e", 0.4469, 0.1897, 0.7544], ["F", "4e", 0.0454, 0.5275, 0.7186]], "relaxed_in": "r²SCAN+rVV10", "starting_structure": "a calculated one from the Alexandria database"}, "ground_state": {"method": "r²SCAN+rVV10", "program": "our DFT code", "energy_above_hull_meV_per_atom": 48, "magnetic_order": "antiferromagnetic"}, "notes_on_the_results": {"notes": ["The remaining notes are on the crystal's structure and ground state.", "The ground state's band edges weren't searched for again with spin–orbit coupling, so its gap with that may be too wide."]}, "run_times": {"this_property": ["Our DFT code, r²SCAN+rVV10 single point with density of states (36 atoms, 48 k-points, 224-point k-mesh for the density of states, spin-polarised): 5.5 min on 16 vCPUs (Intel Xeon)."]}}